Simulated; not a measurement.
{"formula": "La2Rh4AuSn3", "space_group": "P-4m2", "property": "relaxed structure and formation energy", "method": {"name": "r²SCAN", "program": "dft", "known_error": "On alloys and other crystals with few anions or none in our tests, it missed measured formation enthalpies by 0.05 eV per atom and volumes by 1.5% on average. Its competing phases and elements may have used any of our builds. Put on one zero, their energies agreed within 0.13 meV per atom in nine of ten, but about one magnetic run in fifty ended in another state."}, "notes": ["A learned potential took the relaxation's first steps, and DFT finished it. No distortion of lower symmetry was looked for, except any that an order of spins or orbitals brings, so the crystal may be unstable against one.", "The values with spin–orbit coupling rest on a further run, with no atom moved. All the others leave it out.", "The hull is built from a list of measured and predicted phases of these elements, in the same method. Most of those were relaxed by a learned potential and then loosely by DFT, which in a few left the potential's cell as it was.", "In our tests the cohesive energies of 22 transition metals missed by 0.4 eV per atom on average, and a compound carries its elements' errors in proportion.", "The states at the Fermi level are averaged over about 0.1 eV.", "A label such as Rh1 counts that element's sites, in the structure's order.", "The formation energy is relative to double hcp La, fcc Rh, fcc Au and grey Sn.", "Our list of phases has no other structure of this formula, so none was compared.", "r²SCAN puts grey tin, the reference for Sn, about 0.1 eV per atom too far below white tin, the metal (against the real difference in Mehl et al., arXiv:2010.07168). So a metal's formation energy can be about 0.1 eV too high for each Sn atom, as our fit to measured intermetallics also finds, with a wide scatter. That changes its energy above the hull only where elemental Sn is a competing phase."], "structure": {"cell": {"a": 4.383, "c": 11.17}, "sites": [["La", "2g", 0, 0.5, 0.2595], ["Rh", "1a", 0, 0, 0], ["Rh", "1b", 0.5, 0.5, 0], ["Rh", "2g", 0, 0.5, 0.6432], ["Au", "1c", 0.5, 0.5, 0.5], ["Sn", "1d", 0, 0, 0.5], ["Sn", "2g", 0, 0.5, 0.8745]], "relaxed_in": "r²SCAN", "before_relaxation": {"source": "a calculated one from the Alexandria database", "space_group": "P-4m2", "cell": {"a": 4.364, "c": 11.461}, "sites": [["La", "2g", 0, 0.5, 0.2628], ["Rh", "1a", 0, 0, 0], ["Rh", "1b", 0.5, 0.5, 0], ["Rh", "2g", 0, 0.5, 0.647], ["Au", "1c", 0.5, 0.5, 0.5], ["Sn", "1d", 0, 0, 0.5], ["Sn", "2g", 0, 0.5, 0.8738]]}}, "values": {"formation_energy_eV_per_atom": -0.728, "energy_above_hull_meV_per_atom": 65, "cohesive_energy_eV_per_atom": 5.01, "band_gap_eV": 0.0, "states_at_fermi_level_per_eV_per_atom": 0.5, "unenhanced_sommerfeld_coefficient_mJ_per_K2_per_mol_of_atoms": 1.19, "density_g_per_cm3": 9.61, "volume_Å3_per_atom": 21.46, "magnetic_order": "none", "formation_energy_with_spin_orbit_eV_per_atom": -0.729, "band_gap_with_spin_orbit_eV": 0.0, "states_at_fermi_level_with_spin_orbit_per_eV_per_atom": 0.51, "dimensions_of_bonding": 3, "is_polar": false, "nearest_neighbours_Å": {"Rh–Sn": 2.58, "Rh–Au": 2.71, "La–Rh": 3.28}, "neighbours": {"La": "8 Rh (4 at 3.28 and 4 at 3.63 Å), 6 Sn (4 at 3.44 and 2 at 3.47 Å) and 2 Au at 3.47 Å", "Rh1 and Rh2": "4 Sn at 2.60 Å, 4 Rh at 3.10 Å and 4 La at 3.63 Å", "Rh3": "3 Sn (1 at 2.58 and 2 at 2.71 Å), 2 Au at 2.71 Å and 4 La at 3.28 Å", "Au": "4 Rh at 2.71 Å, 4 Sn at 3.10 Å and 4 La at 3.47 Å [distorted cuboctahedron]", "Sn1": "4 Rh at 2.71 Å, 4 Au at 3.10 Å and 4 La at 3.47 Å [distorted cuboctahedron]", "Sn2": "5 Rh (1 at 2.58 and 4 at 2.60 Å) and 4 La at 3.44 Å"}, "lowest_mixture_of_other_formulas": [{"formula": "LaRh3Sn2", "space_group": "P6mm", "share_of_atoms": 0.8, "formation_energy_eV_per_atom": -0.762, "structure_is_by_analogy": true}, {"formula": "LaAu2", "space_group": "Imma", "share_of_atoms": 0.1, "formation_energy_eV_per_atom": -0.883, "structure_is_from": "the Materials Project"}, {"formula": "LaAuSn", "space_group": "P6_3mc", "share_of_atoms": 0.1, "formation_energy_eV_per_atom": -0.956, "structure_is_from": "the Materials Project"}], "energy_above_that_mixture_meV_per_atom": 65}, "notes_on_the_results": {"notes": ["No lower state came from starting with parallel or opposed spins."]}, "run_times": {"relaxation_and_ground_state": ["The learned potential PET-MAD, first guess at the structure, which DFT may not use (10 atoms): 13 s on 4 vCPUs (AMD EPYC).", "r²SCAN single point, 9 runs: from 13 s (10 atoms, 144 k-points, light settings) to 56 s (20 atoms, 72 k-points, spin-polarised, light settings) on 4 vCPUs (AMD EPYC), summing to 4.6 min.", "r²SCAN single point, 2 runs (20 atoms, 72 k-points, spin-polarised, light settings): 30 s each on 16 vCPUs (AMD EPYC).", "r²SCAN relaxation (10 atoms, 196 k-points, 7 steps): 18 s on 16 vCPUs (AMD EPYC).", "r²SCAN single point with band energies (10 atoms, 200 k-points, bands at 121 k-points): 16 s on 16 vCPUs (AMD EPYC).", "r²SCAN single point with density of states (10 atoms, 147 k-points, 1,176-point k-mesh for the density of states): 14 s on 16 vCPUs (AMD EPYC).", "r²SCAN+SOC single point with density of states (10 atoms, 147 k-points, 1,176-point k-mesh for the density of states): 48 s on 16 vCPUs (AMD EPYC).", "Together these used 61 vCPU-minutes."]}}